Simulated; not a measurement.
{"material": "amorphous SiO₂/largely crystalline HfO₂ with an oxide layer of 50% Sr and 50% Ta", "family": "dipole layers between amorphous silica and largely crystalline hafnia", "design": {"dopant": "Ta", "codopant": "Sr", "share": 50}, "added_cations_1e14_per_cm2": {"Sr": 3.63, "Ta": 3.63}, "method": "Learned potentials made this structure. NEP89 quenched the two films, and PET-MAD relaxed them, and then, with every mass set to 25 u, melted the middle of the stack at 5000 K, held it at 3200 K for 4.5 ps, cooled it to 1400 K in 9 ps and then to 100 K, and relaxed it. r²SCAN at 500 eV (PAW, Γ point, dipole correction) then relaxed it for up to 12 steps, towards 0.12 eV/Å. Atoms tagged 0 stayed where the potentials put them, and those tagged 2 moved as one body. The undoped stacks' and crystalline oxides' values were calculated beforehand in the DFT code, with the same PAW files. A threshold shift is the vacuum step of a blank, which is the same stack with a layer of HfO₂, less this stack's.", "check_against_measurements": "This method missed its check: for six elements, differences between mean shifts were 0.32 V off, where 0.25 was allowed and predicting no change gives 0.44. That supports a large change's direction, and not its size. The other quantities are unchecked. Measured with Sr alone, in other stacks: the most negative of five caps of unknown dose (Kirsch et al., Applied Physics Letters, 2008), whose shifts were 0.25 to 0.6 V in size (Sivasubramani et al., VLSI Symposium 2007).", "limits": "There is no silicon channel, gate metal or fixed charge, and the layer was put at the interface by hand. The potentials have no explicit long-range electrostatics. PET-MAD's energies favour large dipoles more than r²SCAN's do, so it probably exaggerates differences between layers. The slab's free faces can set its gap. The melt's height is fixed by an assumed volume for each oxide, which the added thickness mostly repeats.", "note": "This is one small glass. Its step scatters from glass to glass by 0.6 to 1.2 V, depending on the layer, so only the mean of many is a prediction. A state's shares are as the DFT code divides it among the atoms, and another division would give other shares.", "zero_of_the_shifts": "The blank only adds HfO₂ to HfO₂, which should shift nothing, yet its vacuum step lies 0.26 ± 0.05 V from that of the stack with no layer, for an unknown cause. So the zero of these shifts is unsure by about that much, and those from the blank were mostly more negative than the measured ones.", "threshold_shift_of_all_cells_V": {"mean": -0.627, "standard_error": 0.074, "cells": 128, "mean_from_the_stack_with_no_layer": -0.362}, "r2SCAN": {"vacuum_step_hafnia_less_silica_eV": -0.014, "slab_gap_eV": 4.352, "highest_filled_state_shares": {"Si": 0.01, "O": 0.96, "Hf": 0.03, "Ta": 0.01, "Sr": 0.0}, "lowest_empty_state_shares": {"Si": 0.28, "O": 0.71, "Hf": 0.0, "Ta": 0.0, "Sr": 0.0}, "threshold_shift_V": -0.948, "largest_force_left_eV_per_angstrom": 0.854, "dopants": {"Sr": {"effective_coordination_number": 5.08, "oxygen_bond_angstrom": 2.529, "share_of_its_oxygens_on_Si": 0.28, "share_of_its_oxygens_on_Hf": 0.56}, "Ta": {"effective_coordination_number": 5.22, "oxygen_bond_angstrom": 1.956, "share_of_its_oxygens_on_Si": 0.18, "share_of_its_oxygens_on_Hf": 0.64}}, "Si_O_Si_bridges": 44, "oxygens_on_one_Si": 7, "O_O_bonds": 0}, "structure_from_the_learned_potentials": {"cell_angstrom": [10.5, 10.5, 29.0], "elements": "Si O Si O O Si Si O Si O O O O Si O Si O O O O Si O Si O O Si Si Si O O O O Si O O Si O O O Si O O O Si O Si O O O O O O O Si Si O O O O O O O Si Si Si O Si O O Si O O Hf Hf Hf Hf Hf O O O Hf Hf O Hf Hf O O O O O O Hf O O O O O O Hf Hf O Hf O O O O O O Hf O O O Hf O Hf O Hf Hf O O O O O Hf O Hf O O O O O Hf Hf O Hf Hf O O O O O O O O O O Ta O Sr O O O O O O Sr Sr Ta O O O Sr Ta O Ta O", "tags": "1111001010010000000001011110000101010010101000101011001100011111111100112221222221112211211212121111121211121212221211212212121212211221211121221111111111111111111111", "positions_angstrom": [[7.194, 4.789, 8.876], [6.553, 3.481, 12.626], [1.106, 1.513, 12.682], [0.852, 2.783, 13.604], [0.617, 8.298, 5.54], [5.634, 7.336, 8.22], [5.976, 4.473, 11.51], [6.863, 6.361, 8.67], [9.906, 8.313, 11.264], [8.092, 10.269, 7.616], [0.619, 5.64, 5.675], [5.072, 8.034, 9.548], [3.835, 1.949, 5.049], [0.667, 4.243, 6.505], [4.625, 6.351, 7.394], [8.202, 0.136, 6.021], [4.425, 3.103, 7.291], [7.179, 9.641, 5.21], [0.771, 4.534, 8.104], [8.822, 2.155, 8.25], [4.677, 1.736, 8.129], [6.116, 4.075, 9.886], [8.435, 2.931, 6.883], [2.605, 8.677, 9.126], [8.632, 7.43, 10.826], [3.111, 5.79, 11.222], [3.781, 1.096, 11.029], [1.352, 7.004, 6.136], [7.817, 1.752, 5.899], [5.42, 7.312, 5.048], [9.778, 3.491, 6.183], [0.118, 9.099, 10.01], [3.579, 0.453, 5.692], [6.977, 5.765, 11.653], [2.006, 3.444, 6.073], [3.735, 8.542, 10.289], [9.753, 10.49, 5.541], [1.272, 7.04, 7.769], [3.361, 7.387, 11.349], [5.799, 8.831, 5.614], [3.83, 9.964, 10.977], [2.869, 7.014, 5.587], [5.039, 1.501, 11.905], [7.788, 0.97, 8.664], [6.238, 1.427, 8.453], [0.658, 9.84, 6.037], [8.582, 4.882, 9.728], [2.009, 0.063, 5.483], [0.414, 6.603, 10.018], [0.725, 9.852, 7.646], [8.111, 0.626, 10.211], [9.136, 9.542, 12.068], [3.978, 0.544, 7.27], [3.627, 3.347, 5.895], [0.412, 5.999, 12.828], [1.322, 0.205, 13.665], [5.976, 8.555, 7.207], [4.214, 4.76, 5.296], [7.401, 4.099, 7.406], [0.366, 5.524, 14.325], [0.243, 7.601, 12.472], [3.879, 1.743, 9.537], [8.49, 5.841, 11.043], [1.262, 5.767, 9.021], [8.856, 0.62, 11.668], [4.395, 4.92, 11.711], [1.061, 8.701, 8.773], [9.574, 5.268, 12.126], [4.566, 9.791, 5.131], [4.319, 6.324, 5.792], [10.312, 1.328, 11.665], [2.717, 5.424, 9.664], [6.824, 4.441, 22.42], [9.412, 2.688, 23.519], [4.162, 9.69, 23.511], [2.438, 4.456, 18.362], [9.414, 9.687, 23.516], [8.265, 0.941, 23.944], [5.415, 6.189, 21.936], [2.694, 6.19, 22.131], [1.578, 4.441, 22.423], [5.088, 6.239, 19.904], [4.488, 2.502, 14.461], [10.414, 2.789, 19.675], [9.411, 6.186, 23.518], [5.456, 4.444, 23.895], [3.789, 4.239, 16.729], [1.293, 4.46, 20.287], [0.205, 7.943, 23.885], [9.272, 0.982, 20.072], [6.91, 2.23, 15.249], [1.578, 7.941, 22.415], [1.534, 1.002, 16.718], [8.264, 4.441, 23.947], [3.953, 7.913, 20.136], [0.205, 4.436, 23.893], [8.9, 9.744, 18.275], [1.306, 1.023, 19.94], [2.477, 7.934, 18.654], [5.229, 2.774, 16.364], [6.43, 9.739, 18.256], [6.827, 7.936, 22.417], [6.585, 8.002, 20.255], [2.691, 2.693, 22.135], [6.535, 0.92, 20.32], [3.158, 2.579, 18.771], [6.52, 4.561, 16.59], [0.167, 2.683, 21.937], [4.92, 2.66, 19.898], [7.946, 6.187, 22.125], [4.169, 1.146, 16.968], [5.412, 2.699, 21.935], [6.828, 0.941, 22.417], [2.691, 9.691, 22.123], [10.371, 9.732, 19.777], [5.454, 0.942, 23.884], [7.761, 0.924, 18.725], [5.157, 9.646, 19.827], [8.265, 7.934, 23.944], [9.223, 4.448, 20.032], [7.94, 2.692, 22.13], [3.015, 7.944, 23.942], [8.718, 2.677, 18.241], [4.162, 2.692, 23.521], [4.014, 6.646, 17.893], [1.576, 0.94, 22.417], [9.879, 9.55, 15.531], [3.014, 0.939, 23.942], [9.281, 7.934, 19.962], [0.164, 9.692, 21.931], [5.455, 7.941, 23.888], [7.775, 7.959, 18.535], [7.708, 4.46, 18.585], [3.014, 4.444, 23.952], [4.163, 6.191, 23.521], [10.373, 6.154, 19.766], [5.414, 9.686, 21.928], [4.018, 0.793, 20.013], [0.819, 3.404, 18.011], [3.99, 4.584, 19.81], [0.17, 6.186, 21.938], [6.152, 2.533, 18.297], [0.205, 0.936, 23.891], [7.938, 9.688, 22.135], [2.314, 8.803, 15.817], [2.4, 1.602, 11.694], [1.099, 10.116, 15.472], [5.917, 10.373, 14.123], [9.038, 3.523, 14.029], [3.725, 9.555, 18.255], [1.339, 6.256, 18.29], [1.28, 7.914, 20.304], [6.51, 4.368, 20.257], [4.532, 6.27, 14.967], [1.878, 5.45, 12.228], [7.959, 9.07, 14.316], [4.705, 9.412, 15.974], [2.681, 0.756, 18.29], [7.981, 1.21, 12.882], [6.453, 6.225, 18.489], [6.586, 7.645, 16.345], [2.652, 4.359, 14.452], [5.394, 6.134, 16.532], [1.268, 9.558, 18.328], [6.016, 1.674, 13.588], [8.895, 6.161, 18.213]]}, "structure_after_r2SCAN": {"cell_angstrom": [10.5, 10.5, 29.0], "elements": "Si O Si O O Si Si O Si O O O O Si O Si O O O O Si O Si O O Si Si Si O O O O Si O O Si O O O Si O O O Si O Si O O O O O O O Si Si O O O O O O O Si Si Si O Si O O Si O O Hf Hf Hf Hf Hf O O O Hf Hf O Hf Hf O O O O O O Hf O O O O O O Hf Hf O Hf O O O O O O Hf O O O Hf O Hf O Hf Hf O O O O O Hf O Hf O O O O O Hf Hf O Hf Hf O O O O O O O O O O Ta O Sr O O O O O O Sr Sr Ta O O O Sr Ta O Ta O", "tags": "1111001010010000000001011110000101010010101000101011001100011111111100112221222221112211211212121111121211121212221211212212121212211221211121221111111111111111111111", "positions_angstrom": [[7.185, 4.79, 8.874], [6.568, 3.428, 12.442], [1.22, 1.269, 12.611], [0.892, 2.526, 13.52], [0.617, 8.298, 5.54], [5.634, 7.336, 8.22], [5.945, 4.461, 11.43], [6.863, 6.361, 8.67], [9.998, 8.172, 11.242], [8.092, 10.269, 7.616], [0.619, 5.64, 5.675], [5.109, 8.018, 9.57], [3.835, 1.949, 5.049], [0.667, 4.243, 6.505], [4.625, 6.351, 7.394], [8.202, 0.136, 6.021], [4.425, 3.103, 7.291], [7.179, 9.641, 5.21], [0.771, 4.534, 8.104], [8.822, 2.155, 8.25], [4.677, 1.736, 8.129], [6.048, 4.094, 9.805], [8.435, 2.931, 6.883], [2.7, 8.678, 9.019], [8.623, 7.354, 10.959], [3.094, 5.78, 11.153], [3.931, 1.05, 10.998], [1.352, 7.004, 6.136], [7.817, 1.752, 5.899], [5.42, 7.312, 5.048], [9.778, 3.491, 6.183], [0.213, 8.891, 9.95], [3.579, 0.453, 5.692], [6.92, 5.767, 11.636], [2.006, 3.444, 6.073], [3.746, 8.518, 10.263], [9.753, 10.49, 5.541], [1.272, 7.04, 7.769], [3.316, 7.374, 11.31], [5.799, 8.831, 5.614], [3.814, 9.924, 10.967], [2.869, 7.014, 5.587], [5.366, 1.326, 11.585], [7.788, 0.97, 8.664], [6.238, 1.427, 8.453], [0.658, 9.84, 6.037], [8.537, 4.822, 9.78], [2.009, 0.063, 5.483], [0.277, 6.403, 10.063], [0.725, 9.852, 7.646], [8.218, 0.558, 10.153], [9.268, 9.474, 11.955], [3.978, 0.544, 7.27], [3.627, 3.347, 5.895], [0.433, 5.861, 12.835], [1.312, -0.086, 13.521], [5.976, 8.555, 7.207], [4.214, 4.76, 5.296], [7.401, 4.099, 7.406], [0.58, 5.343, 14.315], [0.303, 7.47, 12.477], [3.841, 1.72, 9.513], [8.483, 5.743, 11.127], [1.218, 5.74, 9.044], [9.106, 0.551, 11.524], [4.348, 4.861, 11.626], [1.156, 8.697, 8.695], [9.519, 5.2, 12.257], [4.566, 9.791, 5.131], [4.319, 6.324, 5.792], [10.621, 1.107, 11.389], [2.725, 5.49, 9.581], [6.556, 4.689, 21.629], [9.143, 2.936, 22.727], [3.892, 9.938, 22.72], [2.224, 4.791, 17.61], [9.145, 9.936, 22.725], [7.996, 1.189, 23.153], [5.146, 6.437, 21.144], [2.425, 6.438, 21.34], [1.309, 4.689, 21.631], [4.77, 6.54, 19.146], [4.7, 2.336, 13.954], [10.182, 3.042, 18.81], [9.142, 6.435, 22.727], [5.187, 4.692, 23.104], [3.822, 4.447, 16.055], [1.029, 4.67, 19.447], [-0.064, 8.191, 23.093], [9.028, 1.268, 19.156], [7.004, 1.976, 15.13], [1.309, 8.189, 21.624], [1.274, 0.993, 16.067], [7.995, 4.689, 23.155], [3.644, 8.188, 19.28], [-0.064, 4.684, 23.101], [8.494, 9.958, 17.485], [1.042, 1.172, 19.054], [2.151, 8.153, 17.742], [5.267, 2.935, 15.745], [6.021, 10.001, 17.447], [6.558, 8.184, 21.625], [6.259, 8.245, 19.442], [2.422, 2.941, 21.343], [6.315, 1.13, 19.511], [2.908, 2.952, 18.09], [6.456, 4.762, 15.773], [-0.102, 2.931, 21.145], [4.67, 2.982, 19.183], [7.677, 6.435, 21.333], [4.017, 1.483, 16.408], [5.143, 2.947, 21.144], [6.559, 1.189, 21.625], [2.422, 9.939, 21.332], [10.009, 9.898, 18.956], [5.185, 1.19, 23.092], [7.48, 1.192, 17.853], [4.819, 9.944, 19.069], [7.996, 8.182, 23.153], [8.98, 4.665, 19.232], [7.671, 2.94, 21.339], [2.746, 8.192, 23.15], [8.559, 2.978, 17.311], [3.893, 2.94, 22.73], [3.641, 6.733, 17.149], [1.306, 1.188, 21.626], [9.647, 9.034, 14.928], [2.746, 1.187, 23.151], [8.926, 8.166, 19.191], [-0.106, 9.94, 21.14], [5.186, 8.189, 23.096], [7.395, 8.191, 17.708], [7.433, 4.71, 17.875], [2.745, 4.692, 23.16], [3.894, 6.439, 22.729], [10.064, 6.445, 18.99], [5.145, 9.934, 21.137], [3.766, 1.147, 19.351], [0.653, 3.591, 17.109], [3.699, 4.876, 19.13], [-0.099, 6.434, 21.146], [6.026, 2.903, 17.682], [-0.064, 1.184, 23.099], [7.668, 9.936, 21.343], [2.191, 8.491, 15.588], [2.669, 1.566, 11.875], [0.801, 9.703, 15.288], [6.163, 10.23, 13.629], [9.644, 3.359, 14.99], [3.251, 9.925, 17.603], [0.998, 6.462, 17.54], [0.971, 8.196, 19.487], [6.248, 4.629, 19.543], [4.49, 6.372, 14.133], [1.834, 5.338, 12.068], [7.702, 8.401, 13.703], [4.527, 9.766, 15.341], [2.429, 1.197, 17.569], [8.298, 1.324, 12.674], [6.12, 6.362, 17.726], [6.284, 7.814, 15.732], [2.772, 3.96, 13.832], [5.11, 6.192, 15.792], [0.576, 9.43, 17.316], [6.404, 1.551, 13.242], [8.583, 6.41, 17.435]]}, "run_times": ["melt and quench of 2 cells with the learned potential PET-MAD, 64 runs (166 atoms): 3,141 to 6,192 s each on 4 vCPUs (AMD EPYC).", "r²SCAN relaxation, 128 runs (166 atoms): 117 to 1,399 s each on 16 vCPUs (AMD EPYC, Intel Xeon).", "HSE06 single point, 4 runs (166 atoms): 472 to 750 s each on 16 vCPUs (AMD EPYC, Intel Xeon)."]}